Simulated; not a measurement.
{"series": "Ge adatoms on Ge(100), with different endings", "what_changes": "the surface's ending", "about": "These values are gathered from the members' own records, and the series may have further members that aren't given here. A pair of members is compared in the methods that have both. The methods disagree on it if two put it in opposite orders, each by more than any stated margin, and it's otherwise too close to tell if one is within that margin. Signs are counted likewise. A percentage is null where the mean size is within the margin. Agreement between methods doesn't show that they're right.", "quantities": [{"quantity": "barrier for hopping, in the easiest direction, in eV", "methods_and_checks": ["Plane-wave PAW in the DFT code. Sites and paths were searched on a learned potential that was corrected to each member's first method, and were converged in every semilocal one, while any hybrid's values are single points. A barrier for hopping is the highest saddle on the lowest route that was found from the adatom's lowest site to a copy of it, less that site's energy. On flat faces, mostly of metals, r²SCAN+rVV10's barriers have a median error of 26% against 87 measurements, which misses our mark of 20%. Only 9 of them weren't on metals."], "members": [{"member": "Ge(100)-(2×1), with one H on each dimer atom", "note": "Its own record lists a doubt. The search's lowest site opens no bond of the surface's caps. A separate start, with the atom inside one of the surface's bonds to H, ended with one Ge–H bond open, 0.19 eV higher in r²SCAN+rVV10. That is only a local minimum, and the search itself converged a lower one with such a bond open, 0.00 eV above its lowest site.", "r²SCAN+rVV10": 1.102, "rev-vdW-DF2": 1.02, "PBEsol": 0.868, "HSE06": 1.109}, {"member": "bare Ge(100), with buckled dimers (p(2×2))", "r²SCAN+rVV10": 0.497, "rev-vdW-DF2": 0.389, "PBEsol": 0.367, "HSE06": 0.511}], "agreement": {"margin": 0.02, "all methods": {"on_each_member's_sign": {"agree": 2, "disagree": 0}, "on_each_pair's_order": {"agree": 1, "disagree": 0}}, "rev-vdW-DF2 against r²SCAN+rVV10": {"on_each_member's_sign": {"agree": 2, "disagree": 0}, "on_each_pair's_order": {"agree": 1, "disagree": 0}, "mean_difference": -0.095, "mean_absolute_difference_as_percent_of_the_mean_size": 11.9, "mean_absolute_difference_in_changes_between_members_as_percent_of_their_mean_size": 4.3}, "PBEsol against r²SCAN+rVV10": {"on_each_member's_sign": {"agree": 2, "disagree": 0}, "on_each_pair's_order": {"agree": 1, "disagree": 0}, "mean_difference": -0.182, "mean_absolute_difference_as_percent_of_the_mean_size": 22.8, "mean_absolute_difference_in_changes_between_members_as_percent_of_their_mean_size": 17.2}, "HSE06 against r²SCAN+rVV10": {"on_each_member's_sign": {"agree": 2, "disagree": 0}, "on_each_pair's_order": {"agree": 1, "disagree": 0}, "mean_difference": 0.0105, "mean_absolute_difference_as_percent_of_the_mean_size": 1.3, "mean_absolute_difference_in_changes_between_members_as_percent_of_their_mean_size": 1.2}}}, {"quantity": "barrier for hopping, in any other direction, in eV", "methods_and_checks": ["Plane-wave PAW in the DFT code. Sites and paths were searched on a learned potential that was corrected to each member's first method, and were converged in every semilocal one, while any hybrid's values are single points. A barrier for hopping is the highest saddle on the lowest route that was found from the adatom's lowest site to a copy of it, less that site's energy. On flat faces, mostly of metals, r²SCAN+rVV10's barriers have a median error of 26% against 87 measurements, which misses our mark of 20%. Only 9 of them weren't on metals."], "members": [{"member": "Ge(100)-(2×1), with one H on each dimer atom", "note": "Its own record lists a doubt. The search's lowest site opens no bond of the surface's caps. A separate start, with the atom inside one of the surface's bonds to H, ended with one Ge–H bond open, 0.19 eV higher in r²SCAN+rVV10. That is only a local minimum, and the search itself converged a lower one with such a bond open, 0.00 eV above its lowest site.", "r²SCAN+rVV10": 1.394, "rev-vdW-DF2": 1.306, "PBEsol": 1.127, "HSE06": 1.472}, {"member": "bare Ge(100), with buckled dimers (p(2×2))", "r²SCAN+rVV10": 1.061, "rev-vdW-DF2": 0.811, "PBEsol": 0.986, "HSE06": 1.185}], "agreement": {"margin": 0.02, "all methods": {"on_each_member's_sign": {"agree": 2, "disagree": 0}, "on_each_pair's_order": {"agree": 1, "disagree": 0}}, "rev-vdW-DF2 against r²SCAN+rVV10": {"on_each_member's_sign": {"agree": 2, "disagree": 0}, "on_each_pair's_order": {"agree": 1, "disagree": 0}, "mean_difference": -0.169, "mean_absolute_difference_as_percent_of_the_mean_size": 13.8, "mean_absolute_difference_in_changes_between_members_as_percent_of_their_mean_size": 48.6}, "PBEsol against r²SCAN+rVV10": {"on_each_member's_sign": {"agree": 2, "disagree": 0}, "on_each_pair's_order": {"agree": 1, "disagree": 0}, "mean_difference": -0.171, "mean_absolute_difference_as_percent_of_the_mean_size": 13.9, "mean_absolute_difference_in_changes_between_members_as_percent_of_their_mean_size": 57.7}, "HSE06 against r²SCAN+rVV10": {"on_each_member's_sign": {"agree": 2, "disagree": 0}, "on_each_pair's_order": {"agree": 1, "disagree": 0}, "mean_difference": 0.101, "mean_absolute_difference_as_percent_of_the_mean_size": 8.2, "mean_absolute_difference_in_changes_between_members_as_percent_of_their_mean_size": 13.8}}}, {"quantity": "adsorption energy, in eV", "methods_and_checks": ["Plane-wave PAW in the DFT code. Sites and paths were searched on a learned potential that was corrected to each member's first method, and were converged in every semilocal one, while any hybrid's values are single points. An adsorption energy is from the clean slab and the free atom, and is negative where the atom binds. Against 26 measured adsorption energies of metal atoms, nearly all on metals, r²SCAN+rVV10's median error is 26% (0.53 eV; always guessing the measured median gives 15%), and it binds too strongly in 21. That misses our mark of 10%."], "members": [{"member": "Ge(100)-(2×1), with one H on each dimer atom", "note": "Its own record lists a doubt. The search's lowest site opens no bond of the surface's caps. A separate start, with the atom inside one of the surface's bonds to H, ended with one Ge–H bond open, 0.19 eV higher in r²SCAN+rVV10. That is only a local minimum, and the search itself converged a lower one with such a bond open, 0.00 eV above its lowest site.", "r²SCAN+rVV10": -2.675, "rev-vdW-DF2": -2.699, "PBEsol": -2.836, "HSE06+D3(BJ)": -2.733}, {"member": "bare Ge(100), with buckled dimers (p(2×2))", "r²SCAN+rVV10": -3.444, "rev-vdW-DF2": -3.34, "PBEsol": -3.6, "HSE06+D3(BJ)": -3.379}], "agreement": {"margin": 0.02, "all methods": {"on_each_member's_sign": {"agree": 2, "disagree": 0}, "on_each_pair's_order": {"agree": 1, "disagree": 0}}, "rev-vdW-DF2 against r²SCAN+rVV10": {"on_each_member's_sign": {"agree": 2, "disagree": 0}, "on_each_pair's_order": {"agree": 1, "disagree": 0}, "mean_difference": 0.04, "mean_absolute_difference_as_percent_of_the_mean_size": 2.1, "mean_absolute_difference_in_changes_between_members_as_percent_of_their_mean_size": 16.6}, "PBEsol against r²SCAN+rVV10": {"on_each_member's_sign": {"agree": 2, "disagree": 0}, "on_each_pair's_order": {"agree": 1, "disagree": 0}, "mean_difference": -0.159, "mean_absolute_difference_as_percent_of_the_mean_size": 5.2, "mean_absolute_difference_in_changes_between_members_as_percent_of_their_mean_size": 0.7}, "HSE06+D3(BJ) against r²SCAN+rVV10": {"on_each_member's_sign": {"agree": 2, "disagree": 0}, "on_each_pair's_order": {"agree": 1, "disagree": 0}, "mean_difference": 0.0035, "mean_absolute_difference_as_percent_of_the_mean_size": 2.0, "mean_absolute_difference_in_changes_between_members_as_percent_of_their_mean_size": 16.0}}}]}